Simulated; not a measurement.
{"formula": "HfP2Se6", "space_group": "R3", "property": "orbital make-up of the electronic states", "method": {"name": "r²SCAN+rVV10, with Löwdin's projections of the states", "program": "our DFT code", "known_error": "In our tests on 61 crystals, our DFT code and VASP agreed within 0.05 eV on a centre and 1 point on a share nine times in ten, but another choice of orbitals often changes a share by 10 to 60% of itself, and typically moves a centre by 0.1 eV, or by 0.3 for an early metal's d and 0.7 for a metal's p."}, "notes": ["Our DFT code projects the states on free atoms' orbitals, made orthogonal by Löwdin's method, and our own script averages over energy, so counts and shares are approximate.", "A shell's centre is the mean energy of the middle 80% of its filled states, over all its element's atoms, and its marks are the means around their 10% and 90% points. Its count includes its share of the bonds, so a formally empty shell has one too.", "Energies are from the valence-band top, and states are counted down to −17 eV. A shell may have gaps between its marks, so its centre is a mean and needn't be a level. Weight in a distant band can pull a mark far out, and the centre too.", "The shares of the highest filled and the lowest empty state are means over any states that are degenerate with them. Those within 0.3 eV can differ, since a flatter band nearby can outweigh that state.", "The rest of the states lies in shells that aren't named, such as most elements' outer s, or in no orbital, as between the atoms. Most metals' empty p shells aren't projected on, so their neighbours' counts and shares take in part of that weight.", "These states are calculated without spin–orbit coupling, which would split Hf 5d and Se 4p.", "The remaining notes are on the crystal's structure and ground state.", "The gap in r²SCAN+rVV10 is typically 20 to 30% too narrow, by our tests."], "values": {"filled_shells": {"Hf 5d": {"electrons_per_atom": 2.6, "centre_eV": null, "lower_mark_eV": null, "upper_mark_eV": -0.7}, "P 3p": {"electrons_per_atom": 3.0, "centre_eV": null, "lower_mark_eV": null, "upper_mark_eV": -2.5}, "Se 4p": {"electrons_per_atom": 4.4, "centre_eV": -2.15, "lower_mark_eV": -5.5, "upper_mark_eV": -0.4}}, "shares_within_0.3_eV_of_the_valence_band_top_percent": {"Se 4p": 93, "P 3p": 2, "Hf 5d": 2, "the rest": 3}, "shares_within_0.3_eV_of_the_conduction_band_bottom_percent": {"Hf 5d": 44, "Se 4p": 33, "P 3p": 10, "the rest": 13}, "shares_of_the_highest_filled_state_percent": {"Se 4p": 95, "P 3p": 1, "Hf 5d": 1, "the rest": 3}, "shares_of_the_lowest_empty_state_percent": {"Hf 5d": 41, "Se 4p": 34, "P 3p": 11, "the rest": 13}}, "structure": {"cell": {"a": 6.446, "c": 20.14}, "sites": [["Hf", "3a", 0, 0, 0], ["P", "3a", 0, 0, 0.2774], ["P", "3a", 0, 0, 0.3871], ["Se", "9b", 0.0059, 0.3609, 0.7517], ["Se", "9b", 0.0091, 0.6427, 0.5801]], "relaxed_in": "r²SCAN+rVV10", "starting_structure": "a calculated one from the Open Quantum Materials Database"}, "ground_state": {"method": "r²SCAN+rVV10", "program": "our DFT code", "energy_above_hull_meV_per_atom": 0, "magnetic_order": "none"}, "notes_on_the_results": {"notes": ["Part of Hf 5d lies far down, among the s bands, which pull its lower mark down to −10.2 eV, and can pull its centre too, which comes out at −2.79 eV, so neither is given as a value.", "Part of P 3p lies far down, among the s bands, which pull its lower mark down to −12.9 eV, and can pull its centre too, which comes out at −6.33 eV, so neither is given as a value."]}, "run_times": {"this_property": ["Our DFT code, r²SCAN+rVV10 single point with density of states (9 atoms, 5×5×5 k-mesh, 11×11×11 k-mesh for the density of states): 39 s on 16 vCPUs (AMD EPYC)."]}}